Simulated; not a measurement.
{"formula": "NiCuZn", "space_group": "C2/c", "property": "plasma frequency and Fermi velocity", "method": {"name": "r²SCAN", "program": "The DFT code and BoltzTraP2 26.3.1", "known_error": "In our tests on 28 metals, its plasma frequencies missed the measured ones by 13% in the median and were mostly too high, most of all in the magnets Fe and FeSn, at 1.7 and 2.6 times the measured."}, "notes": ["BoltzTraP2 interpolated the bands from 2114 irreducible k-points. The sums over the Fermi surface are at 300 K, without spin–orbit coupling. The plasma frequency is Drude's, unscreened. All electrons are taken to have one mean free path λ, which isn't calculated. Correlations that make electrons heavier are left out."], "values": {"plasma_frequency_eV": 6.39, "rms_fermi_velocity_1e5_m_per_s": 6.84, "resistivity_times_mean_free_path_1e-16_ohm_m2": 8.49, "lowest_plasma_frequency_eV": 5.43, "highest_plasma_frequency_eV": 6.84, "resistivity_times_mean_free_path_along_best_axis_1e-16_ohm_m2": 7.43, "resistivity_times_mean_free_path_along_worst_axis_1e-16_ohm_m2": 10.9}, "structure": {"cell": {"a": 4.367, "b": 7.627, "c": 4.388, "beta": 108.01}, "sites": [["Ni", "4e", 0, 0.2473, 0.25], ["Cu", "4e", 0, 0.5805, 0.25], ["Zn", "4e", 0, 0.9082, 0.25]], "relaxed_in": "r²SCAN", "starting_structure": "a calculated one from the Alexandria database"}, "ground_state": {"method": "r²SCAN", "program": "dft", "energy_above_hull_meV_per_atom": 54, "magnetic_order": "none"}, "notes_on_the_results": {"notes": ["The plasma frequency is 6.84 eV along b, 6.79 at 2° from [10−1] and 5.43 at 2° from [101], with a root mean square of 6.39. On their own k-mesh, these sums have 0.39 states per eV and atom at the Fermi level.", "The resistivity times λ is 7.43 × 10⁻¹⁶ Ω m² at 2° from [10−1], 7.86 along b and 10.9 at 2° from [101], with a harmonic mean of 8.49."]}, "run_times": {"this_property": ["r²SCAN single point with band energies, 3 runs (6 atoms, 648 k-points): from 20 s (bands at 320 k-points) to 31 s (bands at 286 k-points) on 4 vCPUs, summing to 71 s.", "r²SCAN single point with band energies, 3 runs (6 atoms, 648 k-points): from 10 s to 13 s (both of those: bands at 1,057 k-points) on 16 vCPUs (AMD EPYC), summing to 34 s.", "BoltzTraP2, band interpolation and Boltzmann transport, 3 runs (6 atoms, 5 bands): from 15 s (286 irreducible k-points) to 36 s (2,114 irreducible k-points) on 4 vCPUs (AMD EPYC), summing to 66 s.", "Together these used 18 vCPU-minutes."]}}